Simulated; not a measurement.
{"formula": "EuPO4", "space_group": "P2_1/c", "property": "the elastic constants, and the bulk, shear and Young's moduli", "method": {"name": "small strains, starting from the crystal as relaxed in r²SCAN", "program": "VASP 6.6.1", "run_in": "r²SCAN", "as_run": ["VASP strained the relaxed crystal, in r²SCAN."], "in_general": "The cell is strained slightly along each independent direction, its atoms are relaxed, and the elastic constants are read from the stresses, in the ground state's own method and magnetic order. The moduli are Hill's means for a dense polycrystal at 0 K. They say how a perfect crystal gives at first, and nothing of when it yields or breaks. Our DFT code, VASP or ABINIT gives the forces and stresses, and our own scripts fit the constants to them. Outside our DFT code they also relax the atoms, and they correct VASP's stress for its cutoff."}, "notes": ["VASP strained the relaxed crystal, in r²SCAN."], "values": {"bulk_modulus_in_GPa": null, "shear_modulus_in_GPa": null, "Young's_modulus_in_GPa": null}, "structure": {"cell": {"a": 6.367, "b": 6.914, "c": 8.053, "beta": 126.39}, "sites": [["Eu", "4e", 0.1842, 0.1583, 0.2784], ["P", "4e", 0.3095, 0.6626, 0.1968], ["O", "4e", 0.1201, 0.664, 0.6166], ["O", "4e", 0.1876, 0.5057, 0.2501], ["O", "4e", 0.3392, 0.6026, 0.028], ["O", "4e", 0.4096, 0.2119, 0.1216]], "relaxed_in": "r²SCAN", "starting_structure": "a measured one from the Crystallography Open Database"}, "notes_on_the_results": {"notes": ["Stiffness: no result. A strained cell's calculation didn't finish."]}, "run_times": {"this_calculation": ["The learned potential PET-OMat, finite-difference Hessian to precondition DFT's relaxation, 5 runs (24 atoms): 11 to 21 s each on 4 vCPUs, summing to 71 s.", "VASP, r²SCAN relaxation in a fixed cell for the elastic constants, 4 runs (24 atoms, 448 k-points, spin-polarised): from 2.9 h (6 steps) to 4.1 h (3 steps) on 32 vCPUs, summing to 15 h.", "VASP, r²SCAN relaxation in a fixed cell for the elastic constants, unfinished (24 atoms, 448 k-points, spin-polarised): 5.0 h on 32 vCPUs (Intel Xeon).", "Together these used 626 vCPU-hours."]}}